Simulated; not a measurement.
{"formula": "NbVPt2", "space_group": "Cmmm", "property": "relaxed structure and formation energy", "method": {"name": "r²SCAN", "program": "our DFT code", "known_error": "On magnetic metals in our tests, it missed measured formation enthalpies by 0.08 eV per atom and volumes by 2% on average. Its competing phases and elements may have used any of our builds. Put on one zero, their energies agreed within 0.13 meV per atom in nine of ten, but about one magnetic run in fifty ended in another state."}, "notes": ["A learned potential took the relaxation's first steps, and DFT finished it. No distortion of lower symmetry was looked for, except any that an order of spins or orbitals brings, so the crystal may be unstable against one.", "The values with spin–orbit coupling rest on a further run, with no atom moved and the spins started along c. All the others leave it out.", "The hull is built from a list of measured and predicted phases of these elements, in the same method. Most of those were relaxed by a learned potential and then loosely by DFT, which in a few left the potential's cell as it was.", "In our tests the cohesive energies of 22 transition metals missed by 0.4 eV per atom on average, and a compound carries its elements' errors in proportion.", "The states at the Fermi level are averaged over about 0.1 eV.", "The formation energy is relative to bcc Nb, bcc V and fcc Pt.", "Our list of phases has no other structure of this formula, so none was compared.", "r²SCAN can give a metal moments that are too large, or that the real one lacks, and can choose the wrong order."], "values": {"formation_energy_eV_per_atom": -0.647, "energy_above_hull_meV_per_atom": 47, "cohesive_energy_eV_per_atom": 6.26, "band_gap_eV": 0.0, "states_at_fermi_level_per_eV_per_atom": 0.61, "unenhanced_sommerfeld_coefficient_mJ_per_K2_per_mol_of_atoms": 1.45, "density_g_per_cm3": 14.45, "volume_Å3_per_atom": 15.35, "magnetic_order": "antiferromagnetic", "kind_of_order_is_decided_in_this_method": true, "net_moment_μB_per_formula_unit": 0.0, "formation_energy_with_spin_orbit_eV_per_atom": -0.642, "band_gap_with_spin_orbit_eV": 0.0, "states_at_fermi_level_with_spin_orbit_per_eV_per_atom": 0.61, "dimensions_of_bonding": 3, "is_polar": false, "nearest_neighbours_Å": {"Nb–Nb": 2.76, "Pt–Pt": 2.76, "V–V": 2.76}, "neighbours": {"Nb": "2 Nb at 2.76 Å, 2 V at 2.78 Å and 8 Pt at 2.80 Å [cuboctahedron]", "V": "2 V at 2.76 Å, 2 Nb at 2.78 Å and 8 Pt at 2.80 Å [cuboctahedron]", "Pt": "4 Pt (2 at 2.76 and 2 at 2.78 Å), 4 Nb at 2.80 Å and 4 V at 2.80 Å [cuboctahedron]"}, "lowest_mixture_of_other_formulas": [{"formula": "NbPt", "space_group": "P4/mmm", "share_of_atoms": 0.5, "formation_energy_eV_per_atom": -0.71, "structure_is_by_analogy": true}, {"formula": "VPt", "space_group": "Pmma", "share_of_atoms": 0.5, "formation_energy_eV_per_atom": -0.678, "structure_is_from": "the Materials Project"}], "energy_above_that_mixture_meV_per_atom": 47}, "structure": {"cell": {"a": 5.551, "b": 8.028, "c": 2.755}, "sites": [["Nb", "2a", 0, 0, 0], ["V", "2b", 0.5, 0, 0], ["Pt", "4f", 0.25, 0.25, 0.5]], "relaxed_in": "r²SCAN", "before_relaxation": {"source": "a calculated one from the Alexandria database", "space_group": "Cmmm", "cell": {"a": 5.521, "b": 8.109, "c": 2.764}, "sites": [["Nb", "2a", 0, 0, 0], ["V", "2b", 0.5, 0, 0], ["Pt", "4f", 0.25, 0.25, 0.5]]}}, "repeats": [{"of": "relaxation and ground state", "report": ["VASP relaxed NbVPt₂ again in r²SCAN, from our DFT code's structure and magnetic order, with VASP's own PAW files and energies of the elements. Our DFT code's values are in brackets.", "It has space group Cmmm, with a = 5.552 Å (5.551 Å), b = 8.029 Å (8.028 Å), c = 2.755 Å (2.755 Å).", "Formation energy: −0.650 eV per atom (−0.647).", "Volume: 15.35 Å³ per atom (15.35).", "Gap: 0.00 eV (0.00).", "Largest site moment: 1.55 μB (1.54).", "The repeat ended in the magnetic order that it was started in.", "VASP's own search ended in a state without moments. Started from the ground state's state, it keeps moments of up to 1.55 μB. On the ground state's k-mesh the state with moments is the lower, by 19.3 meV per atom. VASP's values are for the state with moments. VASP keeps the moments only when it's started from the ground state's state, which is then the lower. VASP didn't rank that order against other magnetic orders."], "run_times": {"this_calculation": ["The learned potential PET-OMat, finite-difference Hessian to precondition DFT's relaxation, 5 runs: from 6 s (4 atoms) to 10 s (8 atoms) on 4 vCPUs (AMD EPYC), summing to 41 s."]}}], "run_times": {"relaxation_and_ground_state": ["The learned potential PET-OMat, first guess at the structure, which DFT may not use (4 atoms): 8 s on 4 vCPUs (AMD EPYC).", "Our DFT code, r²SCAN single point, 11 runs: from 5 s (4 atoms, 144 k-points, spin-polarised) to 38 s (8 atoms, 384 k-points, spin-polarised, light settings) on 4 vCPUs (Intel Xeon), summing to 2.4 min.", "Our DFT code, r²SCAN single point, 6 runs (spin-polarised): from 8 s (8 atoms, 384 k-points, light settings) to 2.0 min (16 atoms, 1,280 k-points) on 16 vCPUs, summing to 4.7 min.", "Our DFT code, r²SCAN relaxation, 7 runs (spin-polarised): from 12 s (4 atoms, 600 k-points, 5 steps) to 2.7 min (16 atoms, 1,280 k-points, 4 steps) on 16 vCPUs (Intel Xeon), summing to 5.4 min.", "Our DFT code, r²SCAN relaxation (4 atoms, 600 k-points, 6 steps): 12 s on 4 vCPUs (Intel Xeon).", "Our DFT code, r²SCAN single point with band energies (8 atoms, 2,560 k-points, bands at 476 k-points, spin-polarised): 2.6 min on 16 vCPUs (AMD EPYC).", "Our DFT code, r²SCAN single point with density of states (8 atoms, 162 k-points, 1,296-point k-mesh for the density of states, spin-polarised): 15 s on 16 vCPUs (AMD EPYC).", "Our DFT code, r²SCAN+SOC single point with density of states (8 atoms, 162 k-points, 1,296-point k-mesh for the density of states): 54 s on 16 vCPUs (Intel Xeon).", "Together these used 3.9 vCPU-hours."]}}